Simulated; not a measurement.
{"formula": "CuTaTe3", "space_group": "Pnma", "property": "electric field gradients and quadrupole couplings", "method": {"name": "r²SCAN+rVV10", "program": "dft", "known_error": "In our tests on 74 crystals, 83 quadrupole couplings of various elements lay typically 10% from the measured ones, and within 25% four times in five, though small ones can be far off."}, "notes": ["The gradients are for atoms at rest. Vzz is the tensor's principal value of largest size. A coupling is the size of eQVzz/h, for the isotope's tabulated quadrupole moment Q (Stone, IAEA, INDC(NDS)-0833, 2021). A site's number counts its element's sites in the structure's order.", "Spin–orbit coupling is left out, which can move the gradients at and beside Ta and Te. In our tests it moved some heavy elements' by next to nothing, and Bi's in Bi₂Se₃ by over half.", "The remaining notes are on the crystal's structure and ground state.", "r²SCAN+rVV10 puts Cu's and Ag's filled d levels too high, so such a compound's gap is typically 0.6 to 1.1 eV too narrow, and can close."], "caution": "Some of these results are doubtful; see the notes after them.", "structure": {"cell": {"a": 10.661, "b": 3.825, "c": 12.856}, "sites": [["Cu", "4c", 0.2157, 0.25, 0.2183], ["Ta", "4c", 0.3901, 0.25, 0.8667], ["Te", "4c", 0.291, 0.25, 0.4028], ["Te", "4c", 0.4281, 0.25, 0.6632], ["Te", "4c", 0.4135, 0.25, 0.0981]], "relaxed_in": "r²SCAN+rVV10", "starting_structure": "a guess, made by putting other elements into another crystal's structure, and relaxing or resizing it with learned potentials"}, "values": {"sites": {"Cu": {"Vzz_1e21_V_per_m2": 3.04, "asymmetry": 0.02, "Vzz_axis": "towards a neighbouring Te", "isotope": "63Cu", "quadrupole_coupling_size_MHz": 16.2, "highest_NQR_line_MHz": 8.09}, "Ta": {"Vzz_1e21_V_per_m2": -13.3, "asymmetry": 0.58, "isotope": "181Ta", "quadrupole_coupling_size_MHz": 1017, "highest_NQR_line_MHz": 210}, "Te1": {"Vzz_1e21_V_per_m2": 9.96, "asymmetry": 0.28}, "Te2": {"Vzz_1e21_V_per_m2": -22.7, "asymmetry": 0.16}, "Te3": {"Vzz_1e21_V_per_m2": -6.35, "asymmetry": 0.99}}}, "ground_state": {"method": "r²SCAN+rVV10", "program": "dft", "energy_above_hull_meV_per_atom": 14, "magnetic_order": "none"}, "notes_on_the_results": {"notes": ["Among the atoms of Cu, Vzz lies along 2 different directions.", "By Löwdin's projections, Cu's d orbitals hold 9.73 electrons, and dxy + dx²−y² − (dxz + dyz)/2 − dz² is +0.07, with z along the axis of Vzz. These counts move charge from anions to cations, so they compare only between sites with like neighbours, and to about 0.03 electron. A positive imbalance makes Vzz more positive, but uneven p orbitals, which aren't counted, often outweigh it.", "At Ta, Te1, Te2 and Te3, a coarser mesh of k-points may change the gradient by up to a quarter, or by 0.04 × 10²¹ V/m² where it is small.", "Where the asymmetry is near 1, Vzz's sign and axis say little."]}, "run_times": {"this_property": ["r²SCAN+rVV10 single point with electric field gradients, 2 runs (20 atoms): 64 s (180 k-points) and 89 s (390 k-points) on 16 vCPUs (Intel Xeon).", "r²SCAN+rVV10 single point (20 atoms, 180 k-points): 83 s on 16 vCPUs (Intel Xeon).", "Together these used 63 vCPU-minutes."]}}